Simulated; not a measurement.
{"formula": "TiS2", "space_group": "P-3m1", "property": "point defect", "of": {"defect": "Ta on Ti's site"}, "method": {"name": "HSE06 supercell at one k-point, with the atoms held where r²SCAN+rVV10 left them after a search in PBEsol, and corrected for its size", "program": "VASP 6.6.1, with our DFT code for the band gap and the permittivities, our DFT code for the step to the valence-band top, and pydefect 0.10.1 for the correction", "known_error": "Twenty donors' levels were 0.13 eV from measured ones on average, but the eight deeper than 0.1 eV were 0.3 off and the worst 1.2. Any check of this hybrid's levels against measurement, here or in the notes, used r²SCAN's step from the supercell's highest filled level to the valence-band top. None was repeated with the hybrid's own step, which is used here. That step is calculated in our DFT code, and is taken to be the same in VASP."}, "notes": ["Charges from +1 to −1 were calculated, in a supercell of 54 atoms whose images lie 10.2 Å apart. There, at one mean-value k-point, away from Γ, VASP relaxed eight defect structures with PBEsol, and then, with r²SCAN+rVV10, the best at each charge that the defect held. A relaxation stops, often at its first step in the second functional, once it is predicted to gain under 4 meV more in the first or 8 meV in the second, and that gain is counted. One that runs out of steps may have up to 50 meV left. The size correction (after Kumagai and Oba) uses a static permittivity of 9 to 163 by axis.", "Only the nearest neighbours are listed, so longer bonds may be left out."], "caution": "Some of these results are doubtful; see the notes after them.", "values": {"host_band_gap_eV": 0.62, "stable_charges": [1, 0], "further_charges_may_be_stable": true, "transition_levels": [{"charges": "+1/0", "above_valence_band_eV": null, "below_conduction_band_eV": null}]}, "structure": {"cell": {"a": 3.411, "c": 5.74}, "sites": [["Ti", "1a", 0, 0, 0], ["S", "2d", "1/3", "2/3", 0.2448]], "relaxed_in": "r²SCAN+rVV10", "starting_structure": "a measured one from the Crystallography Open Database"}, "ground_state": {"method": "r²SCAN+rVV10", "program": "our DFT code", "energy_above_hull_meV_per_atom": 0, "magnetic_order": "none"}, "notes_on_the_results": {"notes": ["VASP then ran HSE06 on three of the defect's structures and on the perfect cell, with the atoms held. Those are the states that were stable in r²SCAN or might become so, and the hybrid hasn't tested any other charge. The valence-band top is the perfect cell's highest level, moved by HSE06's own step from its k-point to the true top, and the gap of 0.6 eV is HSE06's by our DFT code. The step from the perfect cell's highest filled level to the valence-band top is 0.48 eV, by two HSE06 runs in our DFT code on r²SCAN+rVV10's structures: the perfect supercell at its one k-point, and the crystal's own cell on a k-mesh. Having only one k-point shifts that level, usually downwards through the exact exchange, and counting the step from it cancels that error.", "A carrier that is widely spread in r²SCAN isn't shown to be localised in the hybrid. In so small a cell its exchange with itself and the size correction then make its level too deep, so that isn't settled.", "As the Fermi level rises through the gap, the defect's charge goes from +1 to 0. (+1/0) isn't settled, and came out 0.54 eV above the valence-band top and 0.08 eV below the conduction-band bottom. No negative state was found to be stable in the gap (though the crossing (0/−1) lies only 0.08 eV inside the conduction band).", "Counting from the valence-band top, the study from r²SCAN+rVV10's energies, in the same gap, has (+1/0) shallow, under 0.01 eV from the conduction-band bottom by a hydrogen-like model.", "At a charge of +1, it has 6 S at 2.44 Å, where Ti had 6 S at 2.42 Å. At a charge of 0, with one unpaired electron and 73% of the atoms' spin on six Ti and one Ta, it has 6 S at 2.43 to 2.46 Å, where Ti had 6 S at 2.42 Å.", "Where Ta has a partly filled d or f shell, its levels are less sure, since its structures and spins are r²SCAN's, and a hybrid too can misplace such a shell. At a charge of −1 the extra electrons spread widely from each of the search's usual starting structures that settled in PBEsol, whose conduction band lies too low. So three distorted starting structures were relaxed again at a k-point where that band lies 0.30 eV higher. None gave a settled structure with those electrons localised in the gap. A DX centre isn't ruled out.", "The remaining notes are on the crystal's structure and ground state.", "In r²SCAN+rVV10, a gap as narrow as this crystal's is often half the real one, or less."]}, "run_times": {"this_property": ["Our DFT code, r²SCAN single point, 2 runs (3 atoms): 4 s (196 k-points) and 5 s (847 k-points) on 4 vCPUs (AMD EPYC).", "Our DFT code, r²SCAN single point with band energies, 4 runs (3 atoms): from 4 s (450 k-points, bands at 6 k-points) to 6 s (450 k-points, bands at 232 k-points) on 4 vCPUs (AMD EPYC), summing to 20 s.", "Our DFT code, HSE06 single point with band energies (3 atoms, 288 k-points, bands at 3 k-points): 19 s on 16 vCPUs (AMD EPYC).", "Our DFT code, HSE06 single point (3 atoms, 288 k-points): 8 s on 16 vCPUs (AMD EPYC).", "Our DFT code, r²SCAN DFPT Γ-point phonons, permittivity and Born charges with their ground state (3 atoms, 847 k-points, 1,372-point k-mesh for the density and further k-points of its own for the field's response): 27 s on 16 vCPUs (AMD EPYC).", "pydefect, finite-size charge corrections, 11 runs: 2 to 4 s each on 4 vCPUs (AMD EPYC), summing to 36 s.", "Our DFT code, HSE06 single point of the perfect supercell for the step to the valence-band top (54 atoms, 1 k-point): 15 s on 16 vCPUs (Intel Xeon).", "Our DFT code, HSE06 single point with band edges for the step to the valence-band top (3 atoms, 405 k-points): 7 s on 16 vCPUs (Intel Xeon).", "Its runs, timed or not, include those on the perfect crystal, and the semilocal search for the defect's structures."]}}